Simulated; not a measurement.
{"formula": "Ba3Ti3O6(BO3)2", "space_group": "P-62m", "property": "phonon spectrum", "method": {"name": "harmonic phonons by finite displacements in r²SCAN", "program": "Our DFT code for the forces and phonopy 4.13 for the interpolation, with our own scripts for the force constants and sums", "known_error": "In our tests of r²SCAN, 11 of 136 crystals with a measured structure had an imaginary mode, and in 7 crystals whose lowest mode was at 20i to 73i cm⁻¹, VASP's lay within 9 cm⁻¹ of it."}, "notes": ["The force constants are from frozen waves at 4 distinct wavevectors, on a superlattice that is at least 7 Å across.", "The LO–TO splitting is from Born charges and ε∞ found by perturbation theory in our DFT code with r²SCAN.", "The optical frequencies at Γ are without the shift of the longitudinal modes.", "The zone's boundary is listed only where a wave doubles the cell.", "The dispersion's lines are in the reciprocal axes of the conventional cell, and run from Γ up to the wave that doubles the primitive cell. A point with * is interpolated, which is least sure for the lowest branches, and can make a real mode imaginary. At ζ = 0 the longitudinal modes have their shift for that direction. On a superlattice under 10 Å across, a low mode with * can be off by half or more, as one was in our test of HfVGe. A mode with * that lies below the lowest calculated one may be the interpolation's own error.", "A negative frequency is an imaginary one.", "The remaining notes are on the crystal's structure and ground state.", "The gap in r²SCAN is typically 20 to 30% too narrow, by our tests."], "caution": "Some of these results are doubtful; see the notes after them.", "structure": {"cell": {"a": 8.8, "c": 3.814}, "sites": [["Ba", "3f", 0.4041, 0, 0], ["Ti", "3g", 0.7657, 0, 0.5], ["B", "2d", "1/3", "2/3", 0.5], ["O", "3f", 0.7363, 0, 0], ["O", "3g", 0.1855, 0, 0.5], ["O", "6k", 0.1858, 0.6813, 0.5]], "relaxed_in": "r²SCAN", "starting_structure": "a measured one from the Crystallography Open Database"}, "values": {"has_imaginary_modes": true, "most_imaginary_frequency_cm-1": -162, "most_imaginary_at": "M", "highest_frequency_cm-1": 1376, "optical_frequencies_at_gamma_cm-1": [-157, -153, -153, 73, 80, 80, 84, 84, 87, 113, 113, 118, 118, 121, 133, 174, 174, 177, 193, 193, 197, 217, 225, 225, 249, 288, 288, 291, 301, 301, 306, 306, 326, 330, 330, 424, 426, 426, 454, 460, 473, 473, 552, 598, 598, 612, 612, 717, 717, 729, 729, 999, 1013, 1272, 1272, 1326, 1326], "highest_longitudinal_frequency_at_gamma_cm-1": 1375, "frequencies_at_zone_boundary_cm-1": {"M": [-162, -152, -150, 55, 56, 63, 64, 65, 80, 82, 91, 103, 108, 120, 127, 130, 139, 150, 162, 177, 190, 193, 203, 208, 223, 225, 227, 249, 254, 285, 287, 299, 302, 308, 310, 320, 351, 384, 424, 426, 429, 456, 466, 493, 521, 539, 602, 605, 609, 622, 717, 717, 735, 795, 1005, 1009, 1269, 1301, 1328, 1376], "L": [-39, 30, 59, 62, 74, 74, 85, 101, 105, 109, 112, 121, 124, 146, 151, 154, 165, 188, 192, 209, 234, 240, 249, 254, 254, 262, 266, 272, 278, 343, 348, 350, 353, 403, 408, 410, 419, 440, 450, 476, 482, 493, 499, 504, 516, 589, 589, 590, 597, 731, 732, 744, 788, 798, 1000, 1005, 1260, 1272, 1286, 1299], "A": [-36, -36, 61, 68, 69, 69, 101, 101, 112, 120, 120, 134, 135, 138, 147, 147, 160, 160, 192, 214, 214, 236, 236, 249, 260, 260, 264, 285, 285, 345, 345, 347, 360, 408, 419, 419, 422, 433, 433, 472, 472, 491, 491, 511, 526, 589, 589, 598, 598, 730, 733, 747, 786, 786, 995, 1011, 1260, 1260, 1296, 1296]}, "dispersion_cm-1": {"(ζ, 0, 0)": {"ζ = 0": [-157, -153, -153, 0, 0, 0, 73, 80, 83, 84, 84, 87, 113, 118, 118, 121, 133, 141, 174, 177, 178, 193, 193, 197, 217, 225, 249, 285, 288, 290, 291, 301, 304, 306, 306, 326, 330, 412, 424, 426, 426, 454, 460, 473, 513, 552, 598, 598, 612, 615, 717, 717, 729, 810, 999, 1013, 1272, 1299, 1326, 1375], "ζ = 1/4*": [-160, -153, -151, 31, 41, 61, 65, 79, 82, 83, 83, 91, 109, 121, 121, 122, 137, 143, 169, 176, 190, 193, 197, 198, 214, 227, 242, 265, 277, 288, 289, 297, 304, 307, 308, 322, 341, 396, 425, 426, 428, 455, 464, 487, 514, 546, 599, 600, 613, 620, 717, 717, 731, 803, 1001, 1012, 1270, 1301, 1327, 1376], "ζ = 1/2": [-162, -152, -150, 55, 56, 63, 64, 65, 80, 82, 91, 103, 108, 120, 127, 130, 139, 150, 162, 177, 190, 193, 203, 208, 223, 225, 227, 249, 254, 285, 287, 299, 302, 308, 310, 320, 351, 384, 424, 426, 429, 456, 466, 493, 521, 539, 602, 605, 609, 622, 717, 717, 735, 795, 1005, 1009, 1269, 1301, 1328, 1376]}, "(ζ, ζ, 0)": {"ζ = 0": [-157, -153, -153, 0, 0, 0, 73, 80, 83, 84, 84, 87, 113, 118, 118, 121, 133, 141, 174, 177, 178, 193, 193, 197, 217, 225, 249, 285, 288, 290, 291, 301, 304, 306, 306, 326, 330, 412, 424, 426, 426, 454, 460, 473, 513, 552, 598, 598, 612, 615, 717, 717, 729, 810, 999, 1013, 1272, 1299, 1326, 1375], "ζ = 1/3*": [-163, -151, -151, 48, 59, 59, 63, 70, 70, 88, 88, 101, 114, 128, 128, 133, 135, 135, 181, 181, 194, 205, 205, 211, 211, 212, 227, 247, 247, 285, 293, 304, 304, 309, 309, 313, 364, 364, 425, 425, 430, 456, 470, 506, 506, 537, 602, 609, 609, 625, 717, 717, 764, 764, 1007, 1007, 1262, 1321, 1321, 1371], "ζ = 1/2": [-162, -152, -150, 55, 56, 63, 64, 65, 80, 82, 91, 103, 108, 120, 127, 130, 139, 150, 162, 177, 190, 193, 203, 208, 223, 225, 227, 249, 254, 285, 287, 299, 302, 308, 310, 320, 351, 384, 424, 426, 429, 456, 466, 493, 521, 539, 602, 605, 609, 622, 717, 717, 735, 795, 1005, 1009, 1269, 1301, 1328, 1376]}, "(0, 0, ζ)": {"ζ = 0": [-153, -153, 0, 0, 0, 73, 80, 80, 84, 84, 87, 113, 113, 118, 118, 121, 122, 174, 174, 177, 193, 193, 197, 217, 225, 225, 249, 270, 288, 288, 301, 301, 306, 306, 326, 330, 330, 410, 424, 426, 426, 460, 473, 473, 552, 598, 598, 612, 612, 686, 717, 729, 729, 757, 999, 1013, 1272, 1272, 1326, 1326], "ζ = 1/4*": [51, 51, 60, 60, 73, 82, 92, 92, 97, 97, 113, 117, 137, 137, 152, 175, 175, 177, 194, 218, 218, 220, 220, 222, 239, 258, 258, 288, 288, 305, 305, 325, 333, 360, 360, 376, 376, 418, 432, 452, 459, 459, 475, 475, 539, 596, 596, 600, 600, 711, 724, 751, 751, 757, 995, 1012, 1265, 1265, 1309, 1309], "ζ = 1/2": [-36, -36, 61, 68, 69, 69, 101, 101, 112, 120, 120, 134, 135, 138, 147, 147, 160, 160, 192, 214, 214, 236, 236, 249, 260, 260, 264, 285, 285, 345, 345, 347, 360, 408, 419, 419, 422, 433, 433, 472, 472, 491, 491, 511, 526, 589, 589, 598, 598, 730, 733, 747, 786, 786, 995, 1011, 1260, 1260, 1296, 1296]}}, "density_of_states": {"bin_width_cm-1": 100, "percent_of_modes": [13, 19, 17, 10, 13, 7, 2, 7, 0, 1, 2, 0, 4, 3], "percent_imaginary": 1.6}, "mean_frequency_cm-1": null, "zero_point_energy_meV_per_atom": null, "vibrational_entropy_J_per_K_mol_atoms": null, "isochoric_heat_capacity_J_per_K_mol_atoms": null}, "ground_state": {"method": "r²SCAN", "program": "our DFT code", "energy_above_hull_meV_per_atom": 14, "magnetic_order": "none"}, "notes_on_the_results": {"notes": ["There are imaginary modes at 4 of the 4 wavevectors that were calculated. The lowest calculated mode is 162i cm⁻¹ at M. It has 57% of its kinetic energy on Ti and 43% on O, and moves the atoms mostly along c. So the crystal would distort at 0 K, unless zero-point motion prevents it. Heat can make such a structure stable, which harmonic phonons can't show.", "The sums over the modes don't count as values, since they need every mode to be real. With every imaginary mode, which is 1.6% of all, taken as a real one of the same size, the sums over the zone give a mean frequency of 402 cm⁻¹, a zero-point energy of 74.8 meV per atom, and at 298 K an entropy of 21.8 and a heat capacity of 18.3 J/(K·mol of atoms). The lowest gap in the spectrum runs from 810 to 995 cm⁻¹."]}, "run_times": {"this_property": ["Our DFT code, r²SCAN single point (20 atoms, 96 k-points): 25 s on 4 vCPUs (AMD EPYC).", "Our DFT code, r²SCAN single point, 58 runs: from 11 s (20 atoms, 96 k-points) to 60 s (40 atoms, 48 k-points) on 16 vCPUs (AMD EPYC), summing to 28 min.", "Our DFT code, r²SCAN DFPT permittivity and Born charges with their ground state (20 atoms, 63 k-points, further k-points of its own for the field's response): 19 s on 16 vCPUs (AMD EPYC).", "phonopy, phonon spectrum and thermal properties from given force constants (20 atoms): 4 s on 4 vCPUs (AMD EPYC).", "phonopy, phonon density of states from given force constants (20 atoms): 3 s on 4 vCPUs (AMD EPYC).", "phonopy, phonon dispersion from given force constants (20 atoms): 2 s on 4 vCPUs (AMD EPYC).", "Together these used 7.5 vCPU-hours."]}}